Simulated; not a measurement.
{"property": "energy of a planar fault", "host": "GaAs", "host_structure": "wurtzite", "fault": "inversion domain boundary of the type IDB* on (1 1 -2 0)", "series": ["The inversion domain boundary of the type IDB* on (1 1 -2 0) in wurtzite crystals", "Planar faults in wurtzite GaAs"], "definition": "The energy is the excess over the perfect crystal, for each unit of the fault's area. The two elements change places across the boundary, and one side is shifted by c/2, so that as built no like atoms bond.", "method": "r²SCAN, with plane waves and PAW, in a periodic cell of 120 atoms with no vacuum, and two boundaries in its 60 Å. The learned potential PET-MAD relaxed 4 shaken starts, and 4 in cells doubled in the plane. r²SCAN relaxed the ideal structure, the potential's lowest and a shake of the best, with the atoms and the cell's third vector free. No atom was added or removed. The plane waves faded out smoothly about a cutoff of 390 eV, with Gaussian smearing of 0.01 eV, and energies are taken to zero width. It was relaxed on 4×4×1 k-points, and its energy is on 7×7×1. The DFT code's search for lower electronic states ran on each final structure, and included magnetic ones. HSE06, PBEsol and LDA repeated it as single points on r²SCAN's structures, at 300, 300 and 300 eV. The structures were scaled by 0.998 for PBEsol and 0.989 for LDA, which brings the pure host to that functional's own volume. HSE06 took the coarser mesh, and its energies add r²SCAN's change from that to the finer one. TASK gave band edges alone. There is no spin–orbit coupling, and no vibration or temperature. Neighbours are listed out to 2.99 Å, or to 1.22 times the nearest one's distance if that is more.", "known_errors": "Boundaries of this sort haven't been checked against measurements. Cells half as long again moved 14 faults' energies by 1.2 mJ/m² (0.5%) on average, and at most by 9 (2.5%). A search with about three times the starts changed none of 19 boundaries drawn at random.", "fault_energy_mJ_per_m2": {"r2SCAN": 250, "HSE06": 245, "PBEsol": 234, "LDA": 255}, "agreement": "The methods agree on the sign. They span 21, or 9% of their mean size.", "band_edges": {"about": "These are one-electron levels of the repeated cell, with no exciton. Each shift is from the perfect crystal's edge, aligned by the atoms' potentials midway between faults, and a narrowing over the gap means that the bands overlap. r²SCAN looked for the edges at the crystal's valleys and along lines of the plane's zone, and the other functionals took its best k-points, which are in the cell's first two reciprocal vectors. A share is a level's within 4 Å of a fault's middle, where 27% of the atoms lie. A level that the fault binds weakly or repels depends on the faults' spacing. A shift away from the gap comes from the repetition, and a lone fault has none. Against 12 measured falls of an exciton's energy at stacking faults, HSE06's narrowing had a median error of 23% (0.03 eV). It was within 15% for six of seven faults in 4H-SiC and 78% too large for the (4,1) fault, and 31 to 52% too small in GaN, ZnO and GaAs. Other boundaries' levels weren't checked. Cells half as long again moved five narrowings by 0.02 eV (14%) on average, and more than doubled 3C-SiC's, which is polar.", "HSE06": {"perfect_gap_eV": 1.351, "narrowing_eV": -0.043, "last_filled_level": {"shift_eV": -0.016, "share_near_a_fault": 0.21, "k_in_the_plane": [0.0, 0.0]}, "first_empty_level": {"shift_eV": 0.027, "share_near_a_fault": 0.23, "k_in_the_plane": [0.0, 0.0]}}, "r2SCAN": {"perfect_gap_eV": 0.964, "narrowing_eV": -0.04, "last_filled_level": {"shift_eV": -0.014, "share_near_a_fault": 0.22, "k_in_the_plane": [0.0, 0.0]}, "first_empty_level": {"shift_eV": 0.026, "share_near_a_fault": 0.24, "k_in_the_plane": [0.0, 0.0]}}, "TASK": {"perfect_gap_eV": 1.676, "narrowing_eV": -0.007, "last_filled_level": {"shift_eV": -0.014, "share_near_a_fault": 0.22, "k_in_the_plane": [0.0, 0.0]}, "first_empty_level": {"shift_eV": -0.006, "share_near_a_fault": 0.28, "k_in_the_plane": [0.0, 0.0]}}, "agreement_on_the_narrowing": "A method is within 0.01 of zero, so the sign is unsure. They span 0.036, or 120% of their mean size."}, "at_the_fault_r2SCAN": {"energy_for_each_cell_of_the_plane_meV": 711.7, "area_of_that_cell_ang2": 45.59, "on_the_coarser_mesh_mJ_per_m2": 250, "expansion_along_the_normal_ang": 0.091, "nearest_inequivalent_atoms": [{"element": "Ga", "height_ang": -5.04, "neighbours_ang": "3 As at 2.451, 1 As at 2.462", "bader_charge_e": 0.78}, {"element": "As", "height_ang": -5.04, "neighbours_ang": "3 Ga at 2.452, 1 Ga at 2.462", "bader_charge_e": -0.78}, {"element": "Ga", "height_ang": -3.05, "neighbours_ang": "2 As at 2.442, 1 As at 2.448, 1 As at 2.453", "bader_charge_e": 0.78}, {"element": "As", "height_ang": -3.05, "neighbours_ang": "2 Ga at 2.442, 2 Ga at 2.450", "bader_charge_e": -0.77}, {"element": "Ga", "height_ang": -1.1, "neighbours_ang": "1 As at 2.426, 1 As at 2.441, 1 As at 2.458, 1 As at 2.472", "bader_charge_e": 0.78}, {"element": "As", "height_ang": -1.06, "neighbours_ang": "1 Ga at 2.426, 1 Ga at 2.440, 1 Ga at 2.458, 1 Ga at 2.472", "bader_charge_e": -0.79}]}, "starts_on_the_coarser_mesh_r2SCAN": [{"start": "the ideal structure", "atoms": 120, "energy_mJ_per_m2": 250, "sideways_move_from_the_ideal_ang": 0.15, "ended": "as the one given"}, {"start": "the potential's lowest", "atoms": 120, "energy_mJ_per_m2": 250, "sideways_move_from_the_ideal_ang": 0.15}, {"start": "a shake of the best", "atoms": 120, "energy_mJ_per_m2": 250, "sideways_move_from_the_ideal_ang": 0.15}], "perfect_crystal_r2SCAN": {"space_group": "P6_3mc (186)", "unstrained_cell_to_which_the_indices_refer": {"a_ang": 3.994, "b_ang": 3.994, "c_ang": 6.589, "alpha": 90.0, "beta": 90.0, "gamma": 120.0}, "bulk_modulus_at_fixed_shape_and_sites_GPa": 72, "unstrained_gap_eV": 0.96, "atoms": [{"element": "Ga", "neighbours_ang": "3 As at 2.451, 1 As at 2.463", "bader_charge_e": 0.78}, {"element": "As", "neighbours_ang": "3 Ga at 2.451, 1 Ga at 2.463", "bader_charge_e": -0.78}]}, "structure_r2SCAN": {"space_group": "Pnma (62)", "cell_ang": [[6.589, 0.0, 0.0], [0.0, 6.919, 0.0], [0.0, 0.0, 60.099]], "atoms_ang": ["Ga 6.502 1.152 0.904", "Ga 3.208 5.766 0.904", "As 4.039 1.154 0.904", "As 0.745 5.765 0.904", "Ga 6.502 4.611 2.902", "Ga 3.208 2.307 2.902", "As 4.039 4.613 2.901", "As 0.745 2.305 2.901", "Ga 6.502 1.152 4.898", "Ga 3.208 5.767 4.898", "As 4.039 1.154 4.899", "As 0.745 5.764 4.899", "Ga 6.503 4.611 6.897", "Ga 3.208 2.307 6.897", "As 4.040 4.614 6.895", "As 0.745 2.305 6.895", "Ga 6.502 1.148 8.890", "Ga 3.207 5.770 8.890", "As 4.040 1.156 8.895", "As 0.745 5.763 8.895", "Ga 6.497 4.598 10.886", "Ga 3.203 2.320 10.886", "As 4.049 4.613 10.880", "As 0.755 2.306 10.880", "Ga 6.489 1.115 12.832", "Ga 3.195 5.804 12.832", "As 4.032 1.163 12.867", "As 0.738 5.756 12.867", "As 3.367 4.622 14.997", "As 6.662 2.297 14.997", "Ga 0.910 4.574 15.031", "Ga 4.205 2.345 15.031", "As 3.350 1.154 16.983", "As 6.645 5.765 16.983", "Ga 0.902 1.139 16.978", "Ga 4.196 5.780 16.978", "As 3.359 4.615 18.969", "As 6.654 2.303 18.969", "Ga 0.897 4.608 18.974", "Ga 4.192 2.311 18.974", "As 3.360 1.154 20.968", "As 6.654 5.764 20.968", "Ga 0.897 1.152 20.967", "Ga 4.191 5.767 20.967", "As 3.360 4.613 22.965", "As 6.654 2.305 22.965", "Ga 0.897 4.611 22.965", "Ga 4.191 2.307 22.965", "As 3.360 1.154 24.962", "As 6.655 5.765 24.962", "Ga 0.897 1.152 24.962", "Ga 4.192 5.766 24.962", "As 3.360 4.613 26.959", "As 6.655 2.306 26.959", "Ga 0.897 4.611 26.959", "Ga 4.192 2.307 26.959", "As 3.360 1.154 28.956", "As 6.655 5.765 28.956", "Ga 0.897 1.152 28.956", "Ga 4.192 5.766 28.956", "As 3.360 4.613 30.954", "As 6.655 2.306 30.954", "Ga 0.897 4.611 30.954", "Ga 4.192 2.307 30.954", "As 3.360 1.154 32.951", "As 6.655 5.765 32.951", "Ga 0.897 1.152 32.951", "Ga 4.192 5.766 32.951", "As 3.360 4.613 34.948", "As 6.654 2.305 34.948", "Ga 0.897 4.611 34.948", "Ga 4.191 2.307 34.948", "As 3.360 1.154 36.944", "As 6.654 5.764 36.944", "Ga 0.897 1.152 36.946", "Ga 4.191 5.767 36.946", "As 3.359 4.615 38.944", "As 6.654 2.303 38.944", "Ga 0.897 4.608 38.939", "Ga 4.192 2.311 38.939", "As 3.350 1.154 40.930", "As 6.645 5.765 40.930", "Ga 0.902 1.139 40.935", "Ga 4.196 5.780 40.935", "As 3.367 4.622 42.916", "As 6.662 2.297 42.916", "Ga 0.910 4.574 42.882", "Ga 4.205 2.345 42.882", "Ga 6.489 1.115 45.081", "Ga 3.195 5.804 45.081", "As 4.032 1.163 45.046", "As 0.738 5.756 45.046", "Ga 6.497 4.598 47.027", "Ga 3.203 2.320 47.027", "As 4.049 4.613 47.033", "As 0.755 2.306 47.033", "Ga 6.502 1.148 49.023", "Ga 3.207 5.770 49.023", "As 4.040 1.156 49.018", "As 0.745 5.763 49.018", "Ga 6.503 4.611 51.016", "Ga 3.208 2.307 51.016", "As 4.040 4.614 51.018", "As 0.745 2.305 51.018", "Ga 6.502 1.152 53.015", "Ga 3.208 5.767 53.015", "As 4.039 1.154 53.014", "As 0.745 5.764 53.014", "Ga 6.502 4.611 55.011", "Ga 3.208 2.307 55.011", "As 4.039 4.613 55.012", "As 0.745 2.305 55.012", "Ga 6.502 1.152 57.009", "Ga 3.208 5.766 57.009", "As 4.039 1.154 57.009", "As 0.745 5.765 57.009", "Ga 6.502 4.612 59.006", "Ga 3.208 2.307 59.006", "As 4.039 4.613 59.006", "As 0.745 2.306 59.006"]}, "run_times": ["r²SCAN relaxation of the perfect crystal, in the DFT code (4 atoms): 16 s on 8 vCPUs (AMD EPYC).", "a search of a boundary's structures on the learned potential PET-MAD (120 atoms): 61 s on 16 vCPUs (Intel Xeon).", "r²SCAN relaxation of a fault, with single points of it and of the perfect crystal, in the DFT code (120 atoms): 3,782 s on 16 vCPUs (Intel Xeon Platinum 8488C).", "HSE06 single points on r²SCAN's structures, in the DFT code (120 atoms): 60 s on one H100.", "PBEsol search for the perfect crystal's volume, in the DFT code (4 atoms): 12 s on 8 vCPUs (Intel Xeon).", "PBEsol single points on r²SCAN's structures, in the DFT code, 2 runs (120 atoms): 238 to 310 s each on 16 vCPUs (Intel Xeon, Intel Xeon 6975P-C).", "LDA search for the perfect crystal's volume, in the DFT code (4 atoms): 10 s on 8 vCPUs (Intel Xeon).", "LDA single points on r²SCAN's structures, in the DFT code, 2 runs (120 atoms): 141 to 573 s each on 16 vCPUs (AMD EPYC).", "TASK single points on r²SCAN's structures, in the DFT code (120 atoms): 20 s on one H100.", "TASK single points on r²SCAN's structures, in the DFT code (120 atoms): 780 s on 16 vCPUs (AMD EPYC)."]}